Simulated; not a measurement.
{"formula": "Sc2Co3Pd", "space_group": "P6_3/mmc", "property": "relaxed structure and formation energy", "method": {"name": "r²SCAN", "program": "dft", "known_error": "On magnetic metals in our tests, it missed measured formation enthalpies by 0.08 eV per atom and volumes by 2% on average. Its competing phases and elements may have used any of our builds. Put on one zero, their energies agreed within 0.13 meV per atom in nine of ten, but about one magnetic run in fifty ended in another state."}, "notes": ["A learned potential took the relaxation's first steps, and DFT finished it. No distortion of lower symmetry was looked for, except any that an order of spins or orbitals brings, so the crystal may be unstable against one.", "The hull is built from a list of measured and predicted phases of these elements, in the same method. Most of those were relaxed by a learned potential and then loosely by DFT, which in a few left the potential's cell as it was.", "In our tests the cohesive energies of 22 transition metals missed by 0.4 eV per atom on average, and a compound carries its elements' errors in proportion.", "The states at the Fermi level are averaged over about 0.1 eV.", "The formation energy is relative to hcp Sc (ferromagnetic in r²SCAN, unlike the real metal; the moments lower that metal by about 40 meV per Sc atom), ferromagnetic fcc Co (lower in r²SCAN than its usual form) and fcc Pd (ferromagnetic in r²SCAN, unlike the real metal; the moments lower that metal by about 10 meV per Pd atom).", "Our list of phases has no other structure of this formula, so none was compared.", "r²SCAN puts the magnetic metals Cr, Fe and Co too low in energy beside many of their compounds, so one that has been made can seem unstable, most of all where that element is among its competing phases. In our tests, the formation energies of CoSb, Co₂P, Zr₂Co, HfCo₂, FeGe, FeSi and Cr₃Si lay about 0.1 to 0.2 eV per atom above measured ones, but those of Pt's alloys with Cr or Fe (CrPt₃, FePt, FePt₃ and Fe₃Pt) lay about as far below.", "r²SCAN can give a metal moments that are too large, or that the real one lacks, and can choose the wrong order."], "structure": {"cell": {"a": 4.812, "c": 8.795}, "sites": [["Sc", "4f", "1/3", "2/3", 0.0782], ["Co", "6h", 0.8301, 0.6602, 0.25], ["Pd", "2a", 0, 0, 0]], "relaxed_in": "r²SCAN", "before_relaxation": {"source": "a calculated one from the Alexandria database", "space_group": "P6_3/mmc", "cell": {"a": 4.871, "c": 8.583}, "sites": [["Sc", "4f", "1/3", "2/3", 0.0742], ["Co", "6h", 0.8278, 0.6556, 0.25], ["Pd", "2a", 0, 0, 0]]}}, "values": {"formation_energy_eV_per_atom": -0.409, "energy_above_hull_meV_per_atom": 32, "cohesive_energy_eV_per_atom": 4.8, "band_gap_eV": 0.0, "states_at_fermi_level_per_eV_per_atom": 0.42, "unenhanced_sommerfeld_coefficient_mJ_per_K2_per_mol_of_atoms": 0.99, "density_g_per_cm3": 7.03, "volume_Å3_per_atom": 14.7, "magnetic_order": "ferromagnetic", "kind_of_order_is_decided_in_this_method": true, "net_moment_μB_per_formula_unit": 3.29, "dimensions_of_bonding": 3, "is_polar": false, "nearest_neighbours_Å": {"Co–Co": 2.36, "Co–Pd": 2.62, "Sc–Co": 2.84}, "neighbours": {"Sc": "9 Co (6 at 2.84 and 3 at 3.19 Å), 3 Pd at 2.86 Å and 4 Sc (1 at 3.02 and 3 at 3.10 Å)", "Co": "4 Co (2 at 2.36 and 2 at 2.45 Å), 2 Pd at 2.62 Å and 6 Sc (4 at 2.84 and 2 at 3.19 Å) [icosahedron]", "Pd": "6 Co at 2.62 Å and 6 Sc at 2.86 Å [icosahedron]"}, "lowest_mixture_of_other_formulas": [{"formula": "ScCo2", "space_group": "Fd-3m", "share_of_atoms": 0.5, "formation_energy_eV_per_atom": -0.275, "structure_is_from": "the Materials Project"}, {"formula": "ScPd", "space_group": "Pm-3m", "share_of_atoms": 0.333, "formation_energy_eV_per_atom": -0.908, "structure_is_from": "the Materials Project"}, {"formula": "Co", "share_of_atoms": 0.167}], "energy_above_that_mixture_meV_per_atom": 32}, "run_times": {"relaxation_and_ground_state": ["The learned potential PET-OMat, first guess at the structure, which DFT may not use (12 atoms): 10 s on 4 vCPUs (Intel Xeon).", "r²SCAN single point, 2 runs (12 atoms, spin-polarised): 12 s (75 k-points) and 88 s (320 k-points, light settings) on 4 vCPUs.", "r²SCAN relaxation, 3 runs (spin-polarised): from 16 s (12 atoms, 320 k-points, 2 steps) to 52 s (24 atoms, 192 k-points, 5 steps) on 16 vCPUs, summing to 85 s.", "r²SCAN single point, 4 runs (12 atoms, light settings): from 21 s (320 k-points) to 84 s (320 k-points, spin-polarised) on 4 vCPUs (Intel Xeon), summing to 3.9 min.", "r²SCAN single point, 9 runs (spin-polarised): from 17 s (12 atoms, 320 k-points, light settings) to 35 s (24 atoms, 160 k-points, light settings) on 16 vCPUs, summing to 3.8 min.", "r²SCAN single point with band energies (12 atoms, 600 k-points, bands at 128 k-points, spin-polarised): 47 s on 16 vCPUs (Intel Xeon).", "Together these used 2.0 vCPU-hours."]}}